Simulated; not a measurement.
{"series": "RhCl* → Rh* + Cl*, on the clean faces of conductors", "what_changes": "the face", "about": "These values are gathered from the members' own records, and the series may have further members that aren't given here. A pair of members is compared in the methods that have both. The methods disagree on it if two put it in opposite orders, each by more than any stated margin, and it's otherwise too close to tell if one is within that margin. Signs are counted likewise. A percentage is null where the mean size is within the margin. Agreement between methods doesn't show that they're right.", "quantities": [{"quantity": "the reaction's energy, in eV", "methods_and_checks": ["Plane-wave PAW DFT. rev-vdW-DF2 made the structures and vibrations, from starts that learned potentials proposed, and r²SCAN+rVV10, optB88-vdW and RPBE are single points on those structures. optB88-vdW is close kin to rev-vdW-DF2, so their agreement shows little, and RPBE has no dispersion, so it binds large fragments too weakly. A star marks what is adsorbed. Each fragment is alone in its cell on a clean face, where a film that grows is crowded and rough. Energies are electronic, with no zero-point energy unless they say so. Against 9 binding energies of H, O and small molecules on Ru, Rh and Ir, derived from measurements, the mean absolute error was 0.33 eV (29% of the mean size) in rev-vdW-DF2, 0.49 (43%) in r²SCAN+rVV10, 0.33 (29%) in optB88-vdW and 0.29 (25%) in RPBE. In rev-vdW-DF2, all of them were too strong. RPBE's error is mostly that of NH₃ and two alkanes, which it binds too weakly or not at all. In rev-vdW-DF2, 7 differences between them of over 0.2 eV (0.61 on average) were 25% off, and 100% had the right sign. So rev-vdW-DF2 missed our pass mark (0.2 eV and 25%, with differences under 50% off and 85% right in sign). Trends between faces are barely tested. No measured case had a halogen, a precursor or a large ligand, or was on Mo or a compound. In all 26 whole reactions that were checked against tabulated enthalpies (of metal halides, carbonyls and RuO₄), all four methods put the way from the gaseous precursor to the film too far uphill, by a mean 1.6 to 1.9 eV a molecule (47% to 57% of the mean size). Their spread doesn't show this error, and how it's shared among the steps is unknown."], "members": [{"member": "MnP-type RhSi(011)", "rev-vdW-DF2": 0.05, "r²SCAN+rVV10": 0.08, "optB88-vdW": 0.02, "RPBE": -0.12}, {"member": "Rh(100)", "rev-vdW-DF2": -0.23, "r²SCAN+rVV10": -0.38, "optB88-vdW": -0.2, "RPBE": 0.12}, {"member": "Rh(111)", "rev-vdW-DF2": -0.02, "r²SCAN+rVV10": -0.03, "optB88-vdW": 0.03, "RPBE": 0.07}, {"member": "Rh(211)", "rev-vdW-DF2": -0.03, "r²SCAN+rVV10": 0.0, "optB88-vdW": -0.06, "RPBE": -0.1}, {"member": "RhAl(110)", "rev-vdW-DF2": -0.08, "r²SCAN+rVV10": -0.1, "optB88-vdW": -0.09, "RPBE": -0.07}], "agreement": {"margin": 0.05, "all methods but RPBE": {"on_each_member's_sign": {"agree": 2, "disagree": 0, "too_close_to_tell": 3}, "on_each_pair's_order": {"agree": 7, "disagree": 0, "too_close_to_tell": 3}}, "all methods": {"on_each_member's_sign": {"agree": 1, "disagree": 2, "too_close_to_tell": 2}, "on_each_pair's_order": {"agree": 1, "disagree": 4, "too_close_to_tell": 5}}, "r²SCAN+rVV10 against rev-vdW-DF2": {"on_each_member's_sign": {"agree": 2, "disagree": 0, "too_close_to_tell": 3}, "on_each_pair's_order": {"agree": 8, "disagree": 0, "too_close_to_tell": 2}, "mean_difference": -0.024, "mean_absolute_difference_as_percent_of_the_mean_size": 58.5, "mean_absolute_difference_in_changes_between_members_as_percent_of_their_mean_size": 66.1}, "optB88-vdW against rev-vdW-DF2": {"on_each_member's_sign": {"agree": 2, "disagree": 0, "too_close_to_tell": 3}, "on_each_pair's_order": {"agree": 7, "disagree": 0, "too_close_to_tell": 3}, "mean_difference": 0.002, "mean_absolute_difference_as_percent_of_the_mean_size": 36.6, "mean_absolute_difference_in_changes_between_members_as_percent_of_their_mean_size": 35.5}, "RPBE against rev-vdW-DF2": {"on_each_member's_sign": {"agree": 1, "disagree": 1, "too_close_to_tell": 3}, "on_each_pair's_order": {"agree": 1, "disagree": 4, "too_close_to_tell": 5}, "mean_difference": 0.042, "mean_absolute_difference_as_percent_of_the_mean_size": 168.3, "mean_absolute_difference_in_changes_between_members_as_percent_of_their_mean_size": 193.5}}}, {"quantity": "the barrier, as the rise from the reactants to the highest of them, the top and the products, in eV", "methods_and_checks": ["Plane-wave PAW DFT. rev-vdW-DF2 made the structures and vibrations, from starts that learned potentials proposed, and r²SCAN+rVV10, optB88-vdW and RPBE are single points on those structures. optB88-vdW is close kin to rev-vdW-DF2, so their agreement shows little, and RPBE has no dispersion, so it binds large fragments too weakly. A star marks what is adsorbed. Each fragment is alone in its cell on a clean face, where a film that grows is crowded and rough. Energies are electronic, with no zero-point energy unless they say so. Against 15 barriers of small molecules on Ru, Rh, Ir and NiAl, derived from measurements (three are those of functionals that match molecular beams, one of them RPBE), the mean absolute error was 0.41 eV (46% of the mean size) in rev-vdW-DF2, 0.50 (55%) in r²SCAN+rVV10, 0.35 (39%) in optB88-vdW and 0.16 (18%) in RPBE. On average rev-vdW-DF2 put the 7 from the gas 0.56 eV (77%) too low, the 5 splittings on the surface 0.29 eV (31%) too low and the 3 recombinations 0.28 eV (22%) too high. In rev-vdW-DF2, 29 differences between them of over 0.2 eV (0.87 on average) were 58% off, and 86% had the right sign. So rev-vdW-DF2 missed our pass mark (0.2 eV and 25%, with differences under 50% off and 85% right in sign). RPBE met it. Trends between faces are barely tested. No measured case had a halogen, a precursor or a large ligand, or was on Mo or a silicide. In all 26 whole reactions that were checked against tabulated enthalpies (of metal halides, carbonyls and RuO₄), all four methods put the way from the gaseous precursor to the film too far uphill, by a mean 1.6 to 1.9 eV a molecule (47% to 57% of the mean size). Their spread doesn't show this error, and how it's shared among the steps is unknown."], "members": [{"member": "MnP-type RhSi(011)", "rev-vdW-DF2": 0.26, "r²SCAN+rVV10": 0.34, "optB88-vdW": 0.26, "RPBE": 0.24}, {"member": "Rh(100)", "rev-vdW-DF2": 0.17, "r²SCAN+rVV10": 0.08, "optB88-vdW": 0.17, "RPBE": 0.41}, {"member": "Rh(111)", "rev-vdW-DF2": 0.23, "r²SCAN+rVV10": 0.24, "optB88-vdW": 0.26, "RPBE": 0.32}, {"member": "Rh(211)", "rev-vdW-DF2": 0.23, "r²SCAN+rVV10": 0.24, "optB88-vdW": 0.19, "RPBE": 0.2}, {"member": "RhAl(110)", "rev-vdW-DF2": 0.11, "r²SCAN+rVV10": 0.11, "optB88-vdW": 0.1, "RPBE": 0.12}], "agreement": {"margin": 0.05, "all methods but RPBE": {"on_each_member's_sign": {"agree": 5, "disagree": 0}, "on_each_pair's_order": {"agree": 5, "disagree": 0, "too_close_to_tell": 5}}, "all methods": {"on_each_member's_sign": {"agree": 5, "disagree": 0}, "on_each_pair's_order": {"agree": 3, "disagree": 4, "too_close_to_tell": 3}}, "r²SCAN+rVV10 against rev-vdW-DF2": {"on_each_member's_sign": {"agree": 5, "disagree": 0}, "on_each_pair's_order": {"agree": 6, "disagree": 0, "too_close_to_tell": 4}, "mean_difference": 0.002, "mean_absolute_difference_as_percent_of_the_mean_size": 19.0, "mean_absolute_difference_in_changes_between_members_as_percent_of_their_mean_size": 97.2}, "optB88-vdW against rev-vdW-DF2": {"on_each_member's_sign": {"agree": 5, "disagree": 0}, "on_each_pair's_order": {"agree": 6, "disagree": 0, "too_close_to_tell": 4}, "mean_difference": -0.004, "mean_absolute_difference_as_percent_of_the_mean_size": 8.0, "mean_absolute_difference_in_changes_between_members_as_percent_of_their_mean_size": 41.7}, "RPBE against rev-vdW-DF2": {"on_each_member's_sign": {"agree": 5, "disagree": 0}, "on_each_pair's_order": {"agree": 4, "disagree": 3, "too_close_to_tell": 3}, "mean_difference": 0.058, "mean_absolute_difference_as_percent_of_the_mean_size": 39.0, "mean_absolute_difference_in_changes_between_members_as_percent_of_their_mean_size": 180.6}}}]}